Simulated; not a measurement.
{"formula": "Ba6Mg5In", "space_group": "Immm", "property": "relaxed structure and formation energy", "method": {"name": "r²SCAN", "program": "dft", "known_error": "On alloys and other crystals with few anions or none in our tests, it missed measured formation enthalpies by 0.05 eV per atom and volumes by 1.5% on average. Its competing phases and elements may have used any of our builds. Put on one zero, their energies agreed within 0.13 meV per atom in nine of ten, but about one magnetic run in fifty ended in another state."}, "notes": ["A learned potential took the relaxation's first steps, and DFT finished it. No distortion of lower symmetry was looked for, except any that an order of spins or orbitals brings, so the crystal may be unstable against one.", "The hull is built from a list of measured and predicted phases of these elements, in the same method. Most of those were relaxed by a learned potential and then loosely by DFT, which in a few left the potential's cell as it was.", "The states at the Fermi level are averaged over about 0.1 eV.", "A label such as Ba1 counts that element's sites, in the structure's order.", "The formation energy is relative to bcc Ba, hcp Mg and tetragonal In.", "Our list of phases has no other structure of this formula, so none was compared."], "values": {"formation_energy_eV_per_atom": -0.137, "energy_above_hull_meV_per_atom": 40, "cohesive_energy_eV_per_atom": 2.07, "band_gap_eV": 0.0, "states_at_fermi_level_per_eV_per_atom": 0.77, "unenhanced_sommerfeld_coefficient_mJ_per_K2_per_mol_of_atoms": 1.82, "density_g_per_cm3": 3.56, "volume_Å3_per_atom": 41.23, "magnetic_order": "none", "dimensions_of_bonding": 3, "is_polar": false, "nearest_neighbours_Å": {"Ba–In": 3.69, "Ba–Mg": 3.75}, "neighbours": {"Ba1": "2 In at 3.72 Å, 6 Mg at 3.81 Å and 5 Ba (1 at 4.19 and 4 at 4.31 Å)", "Ba2": "1 In at 3.69 Å, 7 Mg at 3.75 to 3.80 Å and 6 Ba (1 at 4.26, 2 at 4.31 and 3 at 4.44 Å)", "Mg1": "8 Ba (4 at 3.75 and 4 at 3.81 Å)", "Mg2": "8 Ba (4 at 3.79, 2 at 3.80 and 2 at 3.81 Å)", "Mg3": "8 Ba (4 at 3.75, 2 at 3.77 and 2 at 3.81 Å)", "In": "8 Ba (4 at 3.69 and 4 at 3.72 Å) [cube]"}, "lowest_mixture_of_other_formulas": [{"formula": "BaMg2", "space_group": "P6_3/mmc", "share_of_atoms": 0.625, "formation_energy_eV_per_atom": -0.097, "structure_is_from": "the Materials Project"}, {"formula": "Ba28In11", "space_group": "Imm2", "share_of_atoms": 0.295, "formation_energy_eV_per_atom": -0.395, "structure_is_by_analogy": true}, {"formula": "Ba", "share_of_atoms": 0.08}], "energy_above_that_mixture_meV_per_atom": 40}, "structure": {"cell": {"a": 6.152, "b": 8.705, "c": 18.477}, "sites": [["Ba", "4g", 0, 0.2591, 0], ["Ba", "8l", 0, 0.2449, 0.3368], ["Mg", "2b", 0, 0.5, 0.5], ["Mg", "4i", 0, 0, 0.1664], ["Mg", "4j", 0.5, 0, 0.3278], ["In", "2c", 0.5, 0.5, 0]], "relaxed_in": "r²SCAN", "before_relaxation": {"source": "a calculated one from the Alexandria database", "space_group": "Immm", "cell": {"a": 6.142, "b": 8.688, "c": 18.438}, "sites": [["Ba", "4g", 0, 0.2568, 0], ["Ba", "8l", 0, 0.2463, 0.3358], ["Mg", "2b", 0, 0.5, 0.5], ["Mg", "4i", 0, 0, 0.1663], ["Mg", "4j", 0.5, 0, 0.3295], ["In", "2c", 0.5, 0.5, 0]]}}, "notes_on_the_results": {"notes": ["The relaxed crystal is itself among the listed phases, one from Alexandria.", "No moments survive from a start with parallel spins."]}, "run_times": {"relaxation_and_ground_state": ["The learned potential PET-MAD, first guess at the structure, which DFT may not use (12 atoms): 15 s on 4 vCPUs (AMD EPYC).", "r²SCAN single point, 3 runs (12 atoms): from 14 s (64 k-points, light settings) to 37 s (24 k-points, spin-polarised) on 4 vCPUs (AMD EPYC), summing to 86 s.", "r²SCAN relaxation, 2 runs (12 atoms): 16 s (200 k-points, 3 steps) and 17 s (72 k-points, 4 steps) on 16 vCPUs (AMD EPYC).", "r²SCAN single point with band energies (12 atoms, 120 k-points, bands at 108 k-points): 19 s on 16 vCPUs (AMD EPYC).", "Together these used 21 vCPU-minutes."]}}